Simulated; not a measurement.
{"formula": "Sr3Pd7Si2", "space_group": "R-3m", "property": "electric field gradients and quadrupole couplings", "method": {"name": "r²SCAN", "program": "our DFT code", "known_error": "In our tests on 74 crystals, 83 quadrupole couplings of various elements lay typically 10% from the measured ones, and within 25% four times in five, though small ones can be far off."}, "notes": ["The gradients are for atoms at rest. Vzz is the tensor's principal value of largest size. A coupling is the size of eQVzz/h, for the isotope's tabulated quadrupole moment Q (Stone, IAEA, INDC(NDS)-0833, 2021). A site's number counts its element's sites in the structure's order."], "caution": "Some of these results are doubtful; see the notes after them.", "values": {"sites": {"Sr1": {"Vzz_1e21_V_per_m2": 8.72, "asymmetry": 0.0, "isotope": "87Sr", "quadrupole_coupling_size_MHz": 64.3, "highest_NQR_line_MHz": 10.7}, "Sr2": {"Vzz_1e21_V_per_m2": 0.41, "asymmetry": 0.0, "isotope": "87Sr", "quadrupole_coupling_size_MHz": 2.99, "highest_NQR_line_MHz": 0.498}, "Pd1": {"Vzz_1e21_V_per_m2": -7.99, "asymmetry": 0.0, "Vzz_axis": "along c", "isotope": "105Pd", "quadrupole_coupling_size_MHz": 128, "highest_NQR_line_MHz": 38.3}, "Pd2": {"Vzz_1e21_V_per_m2": -8.08, "asymmetry": 0.29, "Vzz_axis": "at 35° to its shortest bond (to Si)", "isotope": "105Pd", "quadrupole_coupling_size_MHz": 129, "highest_NQR_line_MHz": 38.1}, "Si": {"Vzz_1e21_V_per_m2": -2.62, "asymmetry": 0.0}}}, "structure": {"cell": {"a": 5.74, "c": 24.381}, "sites": [["Sr", "3a", 0, 0, 0], ["Sr", "6c", 0, 0, 0.1424], ["Pd", "3b", 0, 0, 0.5], ["Pd", "18h", 0.1652, 0.8348, 0.4047], ["Si", "6c", 0, 0, 0.3318]], "relaxed_in": "r²SCAN", "starting_structure": "a guess, made by putting other elements into another crystal's structure, and relaxing or resizing it with learned potentials"}, "ground_state": {"method": "r²SCAN", "program": "our DFT code", "energy_above_hull_meV_per_atom": 5, "magnetic_order": "none"}, "notes_on_the_results": {"notes": ["By Löwdin's projections, Pd1's d orbitals hold 9.41 electrons, and dxy + dx²−y² − (dxz + dyz)/2 − dz² is +0.07, with z along the axis of Vzz; Pd2's d orbitals hold 9.33 electrons, and dxy + dx²−y² − (dxz + dyz)/2 − dz² is +0.09, with z along the axis of Vzz. These counts move charge from anions to cations, so they compare only between sites with like neighbours, and to about 0.03 electron. A positive imbalance makes Vzz more positive, but uneven p orbitals, which aren't counted, often outweigh it.", "The gradient at Pd1 and Pd2 is what is left of large parts that cancel. In our repeats of gradients over 0.3 × 10²¹ V/m² that passed our other checks, our DFT code's and VASP's sizes differed by over a quarter at 3 of 36 sites of Pd and 12 of 55 of Pt.", "At Sr1, Sr2 and Si, a coarser mesh of k-points may change the gradient by up to a quarter, or by 0.04 × 10²¹ V/m² where it is small."]}, "run_times": {"this_property": ["Our DFT code, r²SCAN single point with electric field gradients (12 atoms, 864 k-points): 12 s on 16 vCPUs (AMD EPYC).", "Our DFT code, r²SCAN single point with electric field gradients (12 atoms, 392 k-points): 20 s on 4 vCPUs (AMD EPYC).", "Our DFT code, r²SCAN single point (12 atoms, 392 k-points): 32 s on 4 vCPUs (AMD EPYC).", "Together these used 6.7 vCPU-minutes."]}}